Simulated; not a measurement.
{"formula": "NiPt2", "space_group": "I4/mmm", "property": "surface energy and work function", "of": {"face": "(1 0 1)", "termination": "half a plane of Ni, with Pt at 0.91 Å beneath it as cut"}, "method": {"name": "r²SCAN on a slab", "program": "dft", "known_error": "In our r²SCAN tests on four faces of Fe and Ni, work functions were 0.25 to 1.0 eV too low, and Fe's mean surface energy matched measurement; other magnets' are untested."}, "notes": ["The slab was started in the crystal's magnetic order, and no other was tried at the face.", "The surface stress is rough: in our test on one face of a metal, it went from 0.8 to 1.9 N/m with the mesh and the thickness.", "The moments are sizes, for each element's outermost atoms, however deep those lie. Each is within a sphere whose radius is about 0.4 of its atom's shortest bond, so a change in that bond at the face changes the value by that alone.", "The cut leaves half of one plane on each side, and a face that ends in a whole plane can have very different values.", "The slab is bare and stoichiometric. A learned potential (PET-OMat) chose its cut and starting positions, from which r²SCAN relaxed it. A reconstruction may have been missed, and no other thickness was tried.", "The values leave out spin–orbit coupling.", "The remaining notes are on the crystal's structure and ground state.", "r²SCAN can give a metal moments that are too large, or that the real one lacks, and can choose the wrong order."], "values": {"surface_energy_J_per_m2": 2.08, "work_function_eV": 4.85, "tensile_surface_stress_averaged_over_directions_N_per_m": 2.0, "outer_atoms_move_out_from_slab_middle_A": {"Ni": -0.27}, "moment_within_spheres_of_topmost_atoms_μB": {"Ni": 1.17, "Pt": 0.36}, "their_moment_within_spheres_in_the_crystal_μB": {"Ni": 1.08, "Pt": 0.34}}, "structure": {"cell": {"a": 2.738, "c": 11.101}, "sites": [["Ni", "2a", 0, 0, 0], ["Pt", "4e", 0, 0, 0.3438]], "relaxed_in": "r²SCAN", "starting_structure": "a calculated one from the Alexandria database", "slab": {"atoms": 24, "thickness_A": 10.6, "surface_cell": {"a": 2.74, "b": 11.43, "gamma": 90.0}}}, "ground_state": {"method": "r²SCAN", "program": "dft", "energy_above_hull_meV_per_atom": 0, "magnetic_order": "ferromagnetic"}, "notes_on_the_results": {"notes": ["The cut breaks 25.6 Ni–Pt (2.60 Å), 25.6 Pt–Pt (2.74 to 2.84 Å) and 6.4 Ni–Ni (2.74 Å) bonds per nm², for the two new faces together.", "Another cut of this face gives 2.09 J/m², as the mean of its two sides."]}, "run_times": {"this_property": ["The learned potential PET-OMat, first guess at the structure, which DFT may not use (3 atoms): 12 s on 4 vCPUs (AMD EPYC).", "The learned potential PET-OMat, screening and relaxations of candidate slabs, 3 runs (at most 96 atoms): from 19 s (1 face) to 1.7 min (13 faces) on 16 vCPUs, summing to 2.4 min.", "r²SCAN relaxation in a fixed cell, 4 runs (spin-polarised, cell with vacuum): from 8 s (9 atoms, 196 k-points, 4 steps) to 1.7 min (12 atoms, 98 k-points, 4 steps) on 16 vCPUs, summing to 4.7 min.", "r²SCAN single point, 4 runs (spin-polarised): from 25 s (6 atoms, 2,500 k-points) to 3.6 min (24 atoms, 100 k-points, cell with vacuum) on 16 vCPUs, summing to 5.9 min.", "r²SCAN single point, 4 runs (spin-polarised): from 50 s (3 atoms, 4,800 k-points) to 96 s (3 atoms, 5,000 k-points) on 4 vCPUs, summing to 5.2 min.", "Together these used 3.8 vCPU-hours.", "These runs were for 4 cuts of its faces together."]}}